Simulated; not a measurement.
{"property": "core-level binding energies and their shifts (XPS)", "surface": "hydroxylated monoclinic HfO₂(001), with 7.6 bridging OH per nm²", "species": "XeF2 (xenon difluoride), after a reaction on the surface. It is split into Xe (with no bond to the surface) and 2 × F (bonded to the surface's Hf). Within the adsorbate 2 Xe–F bonds opened. Within the slab 4 Hf–O bonds opened and 3 Hf–O and 1 O–O bonds formed.", "structure_from": "r²SCAN+rVV10 in our DFT code relaxed it, after a search with a learned potential. That search was for the whole adsorbate and met this product on the way, so other products may lie lower, and the barrier to it wasn't calculated. In that functional it lies at -1.86 eV from the clean slab and the free adsorbate.", "series": ["Core levels of the products of the adsorption of fluorinating gases on hydroxylated monoclinic HfO₂(001), with 7.6 bridging OH per nm², changing the gas", "Core levels of the products of the adsorption of XeF2 on hydroxylated HfO₂, changing its form and face", "Core levels of the products of the adsorption of XeF2 on monoclinic HfO₂(001), changing how the surface is ended"], "slab": "The slab was cut from the bulk crystal, with 4 trilayers, of which the lowest is held. Water was split on it, at places that were sought with the learned potential PET-MAD and ranked in r²SCAN+rVV10. Its back has the same ending, which is held too. Here its cell has 16 H, 72 O, 32 Hf, Xe and 2 F in all, on 1.06 nm², which makes 0.95 of the added species per nm².", "definition": "A binding energy is the energy that takes one electron out of that atom's core shell, with the other electrons relaxed and the nuclei held, as in the main line of an X-ray photoelectron spectrum (XPS). It counts from the clean face's vacuum level, with the substrate's own lines held where they are on the clean face, as spectra are aligned in practice. A measured spectrum counts from the sample's Fermi level, and so lies several eV lower, so it's the distances between the lines here, the substrate's included, that compare with one. A shift is this line less the other, so that a positive one is a higher binding energy. Its initial-state part is the change in the depth of the shell's Kohn–Sham level without a hole, and its final-state part is the rest, which is negative where the hole is better screened. Satellites, multiplets and vibrations are left out.", "method": "Plane-wave PAW DFT in VASP 6.6.1, in r²SCAN, HSE06 and PBEsol, all on that one structure, with a cutoff of 450 eV, real-space projectors, Gaussian smearing of 0.05 eV, the Γ point, and the Coulomb kernel cut off across the vacuum. The PAW files are H, O, Hf_sv_GW, Xe_GW and F. Each energy is the difference of two self-consistent total energies, with and without the hole (ΔSCF). The hole is spherical and has no spin, and the rest of the core is frozen. The runs have no spin. The electron leaves the slab. Our own classical correction turns the thin slab, with a hole in every cell, into a thick solid with one hole. It treats the hole as a charge in a layered dielectric (after Komsa and Pasquarello, Phys. Rev. Lett. 110, 095505, 2013), whose permittivity is the slab's own answer to a field in r²SCAN. With a hole the bands' fillings are held, with few or no empty bands, so VASP's warnings of too few bands and of their order are expected. The energy is minimised until a step gains under 3 meV, or for at most 16 steps (twice, if those still gain over 30), in PBEsol from the ground state's orbitals, and then in each other functional from the last one's. That aims at the state which grows out of the ground state, though where the hole pulls an empty level down, electrons can drift into it. Charges are Bader's, from critic2, and count the hole's own. They're only a rough guide to a shift, since a hole makes its atom's basin swell, and the border between two atoms of one element moves easily. So a species' gain of Bader electrons overstates what the hole draws from the slab, most of all where its atom is bonded to the surface. A bond here is a distance within about 0.4 Å of the sum of two covalent radii.", "scale": "The calculation gives only differences, so each functional is made to match one measured line of each element, which no shift depends on: F 1s at 694.31 eV in HF gas (as given by Beach, 1985); Xe 3d5/2 at 676.7 eV in Xe gas (as given by Schippers et al., 2014); Hf 4f7/2 at 14.2 eV from the Fermi level in hafnium (as given by the X-Ray Data Booklet), with HSE06 made to match r²SCAN on HfCl4 gas instead; O 1s at 539.9 eV in H2O gas (as given by Ozaki et al., 2016). ", "known_errors": "Our lab check was on OH, water and small molecules on oxides, half of them on TiO₂. r²SCAN missed 14 measured shifts between two lines of one element in one sample by 0.30 eV on average, or 11% of their mean size (HSE06 by 0.31 eV and PBEsol by 0.29 eV), and by 1.1 at most, and had the right sign in 14 of the 14 of 0.2 eV or more. It missed 4 distances between lines of unlike elements by 0.34 eV on average, or 0.16% (HSE06 by 0.26 eV and PBEsol by 0.53 eV), and by 0.5 at most. That met our own marks. It had no case like this one, with such a species on this sort of substrate, so these values' errors may be larger. A transition metal's own line in a compound is less sure: r²SCAN missed 6 measured shifts of Ti, Cr, Fe and Co between gases by 0.45 eV on average, or 18% (HSE06 by 0.30 eV). The scale of Hf is set in a metallic crystal, and carries over to other materials less well. On such scales r²SCAN's binding energies of gases were off from measurements by -0.1 to +0.1 eV for Sn, -1.2 to -0.3 eV for Ti, -1.1 to -0.3 eV for Cr, +0.3 to +0.4 eV for Fe and +0.2 to +0.9 eV for Co (at most 0.3%), and no other element was tested. A distance between such a line and another element's has that error too, and shifts between like compounds should be surer. On the molecules by which we chose the PAW files, r²SCAN's shifts differed on average from those of all-electron PySCF, whose whole core relaxes, by 0.03 eV for F (3%; 8 molecules; 0.01 eV in the final-state part alone), 0.04 eV for Xe (1%; 2 molecules; 0.05 eV in the final-state part alone), 0.04 eV for Hf (2%; 3 molecules; 0.25 eV in the final-state part alone) and 0.03 eV for O (2%; 8 molecules; 0.05 eV in the final-state part alone). In tests on a few insulators and semiconductors, a line moved by 0.03 eV on average and 0.16 at most with the holes twice as far apart, at the same coverage (21 holes, in PBEsol); by 0.03 eV on average and 0.10 at most with a thicker slab (9 holes, in PBEsol); by 0.01 eV on average and 0.08 at most with a finer k-mesh (15 holes, in PBEsol); by 0.03 eV on average and 0.13 at most with a cutoff of 600 eV and exact projectors (9 holes, in r²SCAN). Between our thin slabs of one compound, the distance of the substrate's own lines from each other varies by up to about 0.4 eV (0.7 in SrTiO₃). No shift of a surface species from a free molecule was checked against measurements, and such a one also has the error of the face's vacuum level. The lines are for this coverage, and include the field of the species in the other cells. In three PBEsol tests outside metals, a quarter of the coverage moved a line by 0.14 to 0.37 eV, or 14 to 27% of the species' change to the vacuum level. A line also depends on its structure: bonds 0.02 Å shorter moved one molecule's Hf 4f by 0.22 eV.", "not_calculated": "The lines of 3 further sorts of atom in or beside the species.", "substrate": {"about": "Its own lines are of a hole on one atom near the clean slab's middle, which is only 5 Å under its outermost atoms, moved by their initial-state shifts to the mean of that element's atoms there.", "binding_energy_eV": {"Hf 4f7/2": {"r²SCAN": 21.39, "HSE06": 21.39, "PBEsol": 21.0}, "O 1s": {"r²SCAN": 535.3, "HSE06": 535.31, "PBEsol": 535.4}}, "standard_deviation_of_those_atoms'_levels_in_r²SCAN_eV": {"Hf": 0.03, "O": 0.16}, "electronic_permittivity_in_the_slab's_middle_in_r²SCAN": 4.3, "change_of_the_vacuum_level_from_the_clean_face's_in_r²SCAN_eV": -0.16}, "lines": [{"line": "F 1s", "atom": "F1", "which_is": "F, bonded to 2 Hf of the surface", "atoms_like_it_with_itself": 1, "bond_lengths_ang": {"surface Hf": [1.99, 2.16]}, "height_over_the_clean_face's_outermost_heavy_atom_ang": -0.2, "binding_energy_eV": {"r²SCAN": 690.47, "HSE06": 690.42, "PBEsol": 690.42}, "shifts": [{"from": "free XeF2's F bonded to Xe", "eV": {"r²SCAN": -0.88, "HSE06": -0.8, "PBEsol": -1.04}, "initial-state_part_in_r²SCAN_eV": 0.06, "final-state_part_in_r²SCAN_eV": -0.94}], "in_r²SCAN": {"bader_charge_without_and_with_the_hole_e": [-0.72, 0.0], "species'_gain_of_bader_electrons_with_the_hole": 0.26, "correction_for_the_hole's_images_already_included_eV": 3.07}}, {"line": "Xe 3d5/2", "atom": "Xe2", "which_is": "Xe (which has no bond to the surface)", "atoms_like_it_with_itself": 1, "height_over_the_clean_face's_outermost_heavy_atom_ang": 2.6, "binding_energy_eV": {"r²SCAN": 675.33, "HSE06": 675.32, "PBEsol": 675.27}, "shifts": [{"from": "free XeF2's Xe bonded to 2 F", "eV": {"r²SCAN": -4.29, "HSE06": -4.51, "PBEsol": -4.21}, "initial-state_part_in_r²SCAN_eV": -3.38, "final-state_part_in_r²SCAN_eV": -0.91}], "in_r²SCAN": {"bader_charge_without_and_with_the_hole_e": [0.01, 0.96], "species'_gain_of_bader_electrons_with_the_hole": 0.08, "correction_for_the_hole's_images_already_included_eV": 3.7}}, {"line": "F 1s", "atom": "F3", "which_is": "F, bonded to Hf of the surface", "atoms_like_it_with_itself": 1, "bond_lengths_ang": {"surface Hf": [2.02]}, "hydrogen_bonds": ["accepted from O, 1.96 Å from the H"], "height_over_the_clean_face's_outermost_heavy_atom_ang": 0.4, "binding_energy_eV": {"r²SCAN": 688.44, "HSE06": 688.36, "PBEsol": 688.48}, "shifts": [{"from": "free XeF2's F bonded to Xe", "eV": {"r²SCAN": -2.9, "HSE06": -2.86, "PBEsol": -2.98}, "initial-state_part_in_r²SCAN_eV": -1.92, "final-state_part_in_r²SCAN_eV": -0.98}], "in_r²SCAN": {"bader_charge_without_and_with_the_hole_e": [-0.76, -0.01], "species'_gain_of_bader_electrons_with_the_hole": 0.24, "correction_for_the_hole's_images_already_included_eV": 3.16}}, {"line": "Hf 4f7/2", "atom": "Hf4", "which_is": "surface Hf bonded to 6 O, and to 2 F of the species", "atoms_like_it_with_itself": 1, "bond_lengths_ang": {"O": [2.04, 2.13, 2.21, 2.25, 2.29, 2.38], "species F": [2.02, 2.16]}, "height_over_the_clean_face's_outermost_heavy_atom_ang": -1.3, "binding_energy_eV": {"r²SCAN": 21.87, "HSE06": 21.88, "PBEsol": 21.45}, "shifts": [{"from": "the substrate's own line", "eV": {"r²SCAN": 0.47, "HSE06": 0.49, "PBEsol": 0.44}, "initial-state_part_in_r²SCAN_eV": 0.21, "final-state_part_in_r²SCAN_eV": 0.26}], "in_r²SCAN": {"bader_charge_without_and_with_the_hole_e": [2.73, 2.9], "correction_for_the_hole's_images_already_included_eV": 2.96}}, {"line": "O 1s", "atom": "O5", "which_is": "surface O bonded to H, O and Hf", "atoms_like_it_with_itself": 1, "bond_lengths_ang": {"H": [0.98], "O": [1.47], "Hf": [2.34]}, "hydrogen_bonds": ["accepted from O, 2.04 Å from the H"], "height_over_the_clean_face's_outermost_heavy_atom_ang": 0.8, "doubt": "Its energy was slow to settle, probably as electrons drifted into a level that the hole pulls down. So every functional's value may include some or all of that transfer, and a measured line may be split, or lie higher. ", "binding_energy_eV": {"r²SCAN": 539.79, "HSE06": 540.1, "PBEsol": 539.72}, "shifts": [{"from": "the substrate's own line", "eV": {"r²SCAN": 4.49, "HSE06": 4.79, "PBEsol": 4.31}, "initial-state_part_in_r²SCAN_eV": 3.92, "final-state_part_in_r²SCAN_eV": 0.57}], "in_r²SCAN": {"bader_charge_without_and_with_the_hole_e": [-0.69, -0.48], "correction_for_the_hole's_images_already_included_eV": 3.07}}, {"line": "Hf 4f7/2", "atom": "Hf6", "which_is": "surface Hf bonded to 5 O, and to F of the species", "atoms_like_it_with_itself": 1, "bond_lengths_ang": {"O": [2.03, 2.04, 2.08, 2.09, 2.17], "species F": [1.99]}, "height_over_the_clean_face's_outermost_heavy_atom_ang": -1.2, "binding_energy_eV": {"r²SCAN": 21.86, "HSE06": 21.89, "PBEsol": 21.46}, "shifts": [{"from": "the substrate's own line", "eV": {"r²SCAN": 0.47, "HSE06": 0.5, "PBEsol": 0.46}, "initial-state_part_in_r²SCAN_eV": 0.15, "final-state_part_in_r²SCAN_eV": 0.32}], "in_r²SCAN": {"bader_charge_without_and_with_the_hole_e": [2.66, 2.83], "correction_for_the_hole's_images_already_included_eV": 2.96}}, {"line": "Hf 4f7/2", "atom": "Hf7", "which_is": "surface Hf bonded to 7 O", "atoms_like_it_with_itself": 1, "bond_lengths_ang": {"O": "1.95 to 2.48"}, "height_over_the_clean_face's_outermost_heavy_atom_ang": -1.4, "binding_energy_eV": {"r²SCAN": 21.13, "HSE06": 21.12, "PBEsol": 20.77}, "shifts": [{"from": "the substrate's own line", "eV": {"r²SCAN": -0.26, "HSE06": -0.27, "PBEsol": -0.23}, "initial-state_part_in_r²SCAN_eV": -0.42, "final-state_part_in_r²SCAN_eV": 0.16}], "in_r²SCAN": {"bader_charge_without_and_with_the_hole_e": [2.62, 2.76], "correction_for_the_hole's_images_already_included_eV": 2.96}}, {"line": "Hf 4f7/2", "atom": "Hf8", "which_is": "surface Hf bonded to 7 O", "atoms_like_it_with_itself": 1, "bond_lengths_ang": {"O": "2.02 to 2.34"}, "height_over_the_clean_face's_outermost_heavy_atom_ang": -1.3, "binding_energy_eV": {"r²SCAN": 21.75, "HSE06": 21.79, "PBEsol": 21.32}, "shifts": [{"from": "the substrate's own line", "eV": {"r²SCAN": 0.35, "HSE06": 0.41, "PBEsol": 0.32}, "initial-state_part_in_r²SCAN_eV": 0.14, "final-state_part_in_r²SCAN_eV": 0.21}], "in_r²SCAN": {"bader_charge_without_and_with_the_hole_e": [2.61, 2.75], "correction_for_the_hole's_images_already_included_eV": 2.96}}], "agreement_of_the_functionals": {"shifts_whose_sign_they_agree_on": 8, "shifts_whose_sign_they_disagree_on": 0, "their_mean_span": "0.17 eV, or 10% of the shifts' mean size"}, "clean_face's_top_atoms'_binding_energies_in_r²SCAN_eV": ["O bonded to H and 2 Hf, 0.0 Å deep: 536.45", "Hf bonded to 6 O, 1.2 Å deep: 21.38", "Hf bonded to 7 O, 1.5 Å deep: 21.54", "O bonded to 2 Hf, 0.3 Å deep: 534.67", "O bonded to 3 Hf, 1.7 Å deep: 535.20", "O bonded to 4 Hf, 2.8 Å deep: 535.68", "O bonded to H and 2 Hf, 0.7 Å deep: 536.60"], "structure": {"about": "In Å, with z along the outward normal. The atoms with lines are numbered, and the rest of the species and the slab's nearest atoms follow.", "cell_ang": [[10.179, 0.0, 0.0], [0.0, 10.368, 0.0], [0.0, 0.0, 24.0]], "atoms": ["F1 0.00 0.00 0.00", "Xe2 -2.53 -1.41 2.82", "F3 -2.11 1.24 0.57", "Hf4 -1.09 1.46 -1.16", "O5 -4.36 5.04 0.96", "Hf6 1.19 -1.19 -1.06", "Hf7 -1.04 6.75 -1.25", "Hf8 -3.93 4.06 -1.12", "H -4.54 4.22 1.46", "O -5.50 5.00 0.02", "O -2.14 8.23 -0.61", "H -3.96 1.89 0.48", "O -4.51 2.61 -2.42", "O 0.56 -2.59 -2.39", "O -2.81 5.69 -1.60", "O -2.72 0.36 -1.72", "O 2.42 0.37 -1.58", "O -2.03 3.35 -0.85", "H -4.34 7.07 0.77", "O -0.28 5.19 -0.13", "O 0.37 -2.62 0.19", "O 3.01 -2.06 -0.53", "O -4.65 2.50 0.16", "O -5.07 5.14 -2.60", "O 0.07 -0.09 -2.56", "O -1.74 7.32 -3.27", "O 0.27 2.55 0.18", "O -1.75 2.13 -3.21", "O 0.54 2.57 -2.31", "O 0.13 5.08 -2.66", "H -0.10 2.63 1.07", "H -1.43 4.04 -0.44"]}, "run_times": ["the ground state of a slab in VASP, in PBEsol and then r²SCAN and then HSE06, with its answer to a field (123 atoms): 2,336 s on 16 vCPUs (AMD EPYC).", "a core hole of a slab in VASP, in PBEsol and then r²SCAN and then HSE06, 8 runs (123 atoms): 1,397 to 1,955 s each on 16 vCPUs (AMD EPYC, Intel Xeon)."]}